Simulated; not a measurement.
{"material": "amorphous Tb₀.₆Hf₀.₄O₁.₇ on GaN", "family": "amorphous insulators on GaN and silicon carbide", "design": {"channel": "GaN", "host": "Tb", "guest": "Hf", "share": 0.4, "nitrogen": 0}, "what": "one cell of amorphous Tb₀.₆Hf₀.₄O₁.₇", "formula": "Hf15Tb22O63", "method": "Quenched from the melt with the learned potential PET-MAD, which also gave the vibrations, and relaxed with its cell in r²SCAN (our DFT code). The gap with vibrations is from one snapshot, so its difference from the gap at rest is noisy. A gap is at Γ. It passes over one filled level for every 20 anions, and up to as many empty ones that are spread over fewer than ten atoms. The optical permittivity is from r²SCAN in VASP.", "check_against_measurements": {"summary": "Barriers for holes were compared with 18 photoemission values from three groups, mostly of simple oxides on GaN. A change of insulator within one group's values was 0.63 eV off, against 1.03 eV for predicting no change, but among the metal oxides alone it was hardly better than predicting no change. Barriers for electrons failed the same check (1.6 eV off, no better than no change), and oxynitrides, the interface's own dipole and the other properties are unchecked.", "properties": {"barrier for holes": {"bar": "missed, with an error in a change of 0.63 eV, where 0.5 was allowed and predicting no change gives 1.03", "least_change_taken_as_resolved": "0.65 eV"}}, "failed": {"barrier for electrons": "an error in a change of 1.63 eV, against a bar of 0.50 and 1.60 for predicting no change"}}, "known_limit": "Against 12 measured cases on GaN and SiC, ten of this method's conduction edges were within about 0.8 eV, as often high as low. MgO's was about 3 eV too low, and that of an oxide of Al and Ti 1.5 eV too high. So a change in the barrier for electrons between insulators was no better than predicting none. Where our DFT code holds a lanthanide's 4f shell in the core, it uses pslibrary's PAW files with an added f projector. That projector was set by agreement with VASP, so a repeat in VASP isn't wholly independent.", "caveats": ["The learned potential treated Tb as Y. DFT has Tb with its 4f shell in the core, so the edges leave out any 4f levels.", "By our own rule, a cell is partly crystallised if its cations' strongest Bragg peak is over half a perfect crystal's. Glassy ones have 0.15 to 0.4 of it, and some lie between.", "The hybrid's gaps of these glasses can miss those of real films by about 2 eV either way. Silica's is 9.9 eV against a measured 8.9 (Afanas'ev and Stesmans, 2000), and MgO's barriers on GaN are 2.3 eV for holes and 0.1 for electrons, against a measured 1.2 and 2.8 (Supardan and colleagues, 2019)."], "quench_ps": 14.1, "partly_crystallised": false, "density_g_cm3": 8.713, "optical_permittivity_zz": 4.066, "gap_ev": {"r2scan": 4.534, "hse06": 5.528, "dielectric_dependent_pbe0": 6.231, "dielectric_dependent_pbe0_with_vibrations": 6.061}, "cations": {"Hf": {"anions_around": 6.067, "median_bond_angstrom": 2.077}, "Tb": {"anions_around": 6.955, "median_bond_angstrom": 2.338}}, "largest_force_left_ev_angstrom": 0.031, "structure_from_learned_potential": {"lattice_angstrom": [[11.168, 0.0, 0.0], [0.0, 11.168, 0.0], [0.0, 0.0, 11.168]], "sites_fractional": [["Tb", 0.9612, 0.7945, 0.6038], ["Tb", 0.9461, 0.5534, 0.2285], ["O", 0.7907, 0.7853, 0.0186], ["Hf", 0.9827, 0.1793, 0.2585], ["Hf", 0.4066, 0.6906, 0.2621], ["O", 0.7735, 0.128, 0.7108], ["Tb", 0.7385, 0.2867, 0.3622], ["Hf", 0.7352, 0.3665, 0.0387], ["O", 0.2357, 0.76, 0.2476], ["O", 0.3686, 0.071, 0.0027], ["Tb", 0.2556, 0.5053, 0.4494], ["O", 0.008, 0.7488, 0.1499], ["O", 0.6126, 0.9592, 0.0218], ["Hf", 0.638, 0.8022, 0.1194], ["O", 0.8877, 0.475, 0.6466], ["O", 0.2806, 0.0042, 0.2894], ["O", 0.2476, 0.337, 0.3143], ["Tb", 0.4538, 0.4314, 0.6688], ["O", 0.4681, 0.8469, 0.188], ["O", 0.4321, 0.1486, 0.4434], ["Hf", 0.7237, 0.7608, 0.8496], ["Tb", 0.2097, 0.3618, 0.1136], ["O", 0.378, 0.9073, 0.7472], ["O", 0.1064, 0.5232, 0.1328], ["O", 0.7079, 0.4751, 0.4524], ["O", 0.57, 0.6347, 0.1531], ["O", 0.6715, 0.4072, 0.2174], ["O", 0.255, 0.163, 0.6778], ["Tb", 0.1807, 0.9786, 0.7309], ["O", 0.9637, 0.0077, 0.1674], ["Tb", 0.9287, 0.5414, 0.8793], ["O", 0.594, 0.1696, 0.2587], ["Hf", 0.6852, 0.8254, 0.4488], ["O", 0.563, 0.7137, 0.3793], ["Hf", 0.8166, 0.3008, 0.7135], ["Tb", 0.9152, 0.8604, 0.2837], ["Tb", 0.462, 0.2406, 0.9444], ["Tb", 0.4731, 0.567, 0.9826], ["O", 0.1551, 0.7716, 0.6823], ["Hf", 0.2216, 0.8698, 0.3987], ["O", 0.8284, 0.1182, 0.3363], ["O", 0.4502, 0.5198, 0.3278], ["Tb", 0.4488, 0.0541, 0.6263], ["Tb", 0.2419, 0.1977, 0.4723], ["Hf", 0.7124, 0.5503, 0.6259], ["Tb", 0.7395, 0.0779, 0.136], ["O", 0.8588, 0.239, 0.1186], ["O", 0.5666, 0.739, 0.9495], ["O", 0.527, 0.128, 0.7889], ["O", 0.0003, 0.2383, 0.7393], ["O", 0.1112, 0.1917, 0.134], ["O", 0.9312, 0.3567, 0.3232], ["O", 0.5869, 0.4165, 0.9542], ["O", 0.8417, 0.0297, 0.9459], ["O", 0.0463, 0.5497, 0.4185], ["O", 0.8494, 0.5084, 0.0595], ["O", 0.7003, 0.9062, 0.2636], ["Tb", 0.9689, 0.8684, 0.9675], ["Hf", 0.9811, 0.4086, 0.5012], ["O", 0.6498, 0.9006, 0.7704], ["O", 0.1435, 0.297, 0.9311], ["Tb", 0.9067, 0.0841, 0.5395], ["O", 0.7651, 0.7163, 0.5714], ["O", 0.2974, 0.5683, 0.6338], ["O", 0.0846, 0.6743, 0.9248], ["O", 0.8496, 0.2746, 0.5316], ["Tb", 0.4882, 0.0141, 0.3153], ["O", 0.398, 0.3324, 0.1085], ["O", 0.3833, 0.3659, 0.5084], ["O", 0.7902, 0.6795, 0.2949], ["O", 0.6548, 0.3802, 0.6791], ["O", 0.9002, 0.7753, 0.8024], ["O", 0.2454, 0.8434, 0.013], ["O", 0.0968, 0.4852, 0.7759], ["O", 0.1398, 0.3591, 0.5577], ["O", 0.3497, 0.3633, 0.8162], ["O", 0.0591, 0.1396, 0.4171], ["O", 0.0078, 0.97, 0.6519], ["Hf", 0.1974, 0.6329, 0.7822], ["Tb", 0.4257, 0.8906, 0.9362], ["O", 0.5434, 0.6105, 0.6448], ["O", 0.0952, 0.0169, 0.9172], ["O", 0.3302, 0.7238, 0.441], ["O", 0.0531, 0.8326, 0.4201], ["Hf", 0.684, 0.0575, 0.8519], ["O", 0.8477, 0.3475, 0.8873], ["Tb", 0.4009, 0.7432, 0.6267], ["Hf", 0.171, 0.3151, 0.7578], ["Tb", 0.2131, 0.0213, 0.096], ["Hf", 0.1741, 0.6916, 0.0896], ["O", 0.3339, 0.6014, 0.1139], ["O", 0.5521, 0.9298, 0.5007], ["O", 0.7445, 0.5899, 0.8049], ["O", 0.6597, 0.1942, 0.9881], ["Hf", 0.6445, 0.5648, 0.3094], ["O", 0.3573, 0.6631, 0.849], ["O", 0.8412, 0.9109, 0.4727], ["Tb", 0.983, 0.1818, 0.9473], ["Tb", 0.4455, 0.3228, 0.2988], ["O", 0.2785, 0.964, 0.5396]]}, "structure_after_r2scan": {"lattice_angstrom": [[11.333, 0.059, -0.15], [0.059, 11.298, -0.14], [-0.15, -0.14, 10.694]], "sites_fractional": [["Tb", 0.975, 0.7787, 0.5983], ["Tb", 0.9476, 0.5627, 0.2507], ["O", 0.7944, 0.806, 0.0109], ["Hf", 0.9945, 0.1856, 0.2651], ["Hf", 0.4076, 0.697, 0.2603], ["O", 0.7709, 0.1175, 0.7013], ["Tb", 0.7548, 0.2889, 0.3509], ["Hf", 0.7247, 0.3647, 0.0382], ["O", 0.251, 0.7937, 0.2296], ["O", 0.3575, 0.0615, 0.9894], ["Tb", 0.2466, 0.4932, 0.4314], ["O", 0.001, 0.7412, 0.1494], ["O", 0.6058, 0.9639, 0.0167], ["Hf", 0.6443, 0.8031, 0.1077], ["O", 0.8669, 0.4634, 0.6719], ["O", 0.2865, 0.0217, 0.2937], ["O", 0.2492, 0.3256, 0.3085], ["Tb", 0.448, 0.4157, 0.675], ["O", 0.472, 0.8441, 0.1747], ["O", 0.4449, 0.145, 0.4496], ["Hf", 0.7363, 0.7609, 0.8296], ["Tb", 0.2065, 0.3809, 0.1112], ["O", 0.3874, 0.9015, 0.7481], ["O", 0.1384, 0.5439, 0.215], ["O", 0.7216, 0.4796, 0.4492], ["O", 0.5767, 0.6384, 0.1458], ["O", 0.6521, 0.404, 0.2146], ["O", 0.2487, 0.169, 0.6912], ["Tb", 0.1934, 0.9818, 0.7417], ["O", 0.9884, 0.0087, 0.1584], ["Tb", 0.9352, 0.5148, 0.8787], ["O", 0.6041, 0.1709, 0.2624], ["Hf", 0.6944, 0.8164, 0.4492], ["O", 0.5591, 0.707, 0.3929], ["Hf", 0.7963, 0.2903, 0.7064], ["Tb", 0.9169, 0.8749, 0.2806], ["Tb", 0.4536, 0.2347, 0.9429], ["Tb", 0.4807, 0.5735, 0.9678], ["O", 0.164, 0.7623, 0.6845], ["Hf", 0.2253, 0.8819, 0.3968], ["O", 0.846, 0.1085, 0.3348], ["O", 0.4487, 0.5219, 0.3199], ["Tb", 0.4664, 0.0362, 0.6216], ["Tb", 0.2531, 0.1868, 0.4706], ["Hf", 0.7041, 0.5439, 0.6345], ["Tb", 0.7405, 0.077, 0.1378], ["O", 0.8474, 0.2447, 0.1373], ["O", 0.5752, 0.7429, 0.933], ["O", 0.5348, 0.1437, 0.7765], ["O", 0.9935, 0.2379, 0.7276], ["O", 0.1075, 0.2078, 0.1241], ["O", 0.952, 0.36, 0.3363], ["O", 0.577, 0.4097, 0.9404], ["O", 0.8384, 0.0411, 0.9448], ["O", 0.0153, 0.5699, 0.4616], ["O", 0.8537, 0.495, 0.0749], ["O", 0.7018, 0.9084, 0.2605], ["Tb", 0.975, 0.8879, 0.9598], ["Hf", 0.9833, 0.4157, 0.5338], ["O", 0.6523, 0.9036, 0.7568], ["O", 0.0939, 0.3529, 0.9278], ["Tb", 0.9198, 0.0786, 0.5495], ["O", 0.7508, 0.717, 0.6006], ["O", 0.301, 0.5577, 0.6274], ["O", 0.107, 0.6101, 0.9373], ["O", 0.8562, 0.2737, 0.5301], ["Tb", 0.4973, 0.0158, 0.3062], ["O", 0.3883, 0.3261, 0.1077], ["O", 0.3848, 0.3639, 0.4981], ["O", 0.7814, 0.6873, 0.308], ["O", 0.6442, 0.3714, 0.6628], ["O", 0.9148, 0.7631, 0.8031], ["O", 0.1936, 0.8464, 0.9912], ["O", 0.0816, 0.488, 0.7199], ["O", 0.1464, 0.3499, 0.5476], ["O", 0.3261, 0.3738, 0.829], ["O", 0.0705, 0.1232, 0.4183], ["O", 0.0194, 0.9561, 0.6618], ["Hf", 0.1987, 0.619, 0.7741], ["Tb", 0.4141, 0.8743, 0.9458], ["O", 0.5373, 0.592, 0.667], ["O", 0.0909, 0.044, 0.9116], ["O", 0.3258, 0.732, 0.4365], ["O", 0.0616, 0.8375, 0.4122], ["Hf", 0.6784, 0.0556, 0.85], ["O", 0.8327, 0.3352, 0.8873], ["Tb", 0.4026, 0.7288, 0.6337], ["Hf", 0.1577, 0.3178, 0.7519], ["Tb", 0.2031, 0.0289, 0.0968], ["Hf", 0.1665, 0.6941, 0.0965], ["O", 0.3363, 0.614, 0.1009], ["O", 0.563, 0.9287, 0.483], ["O", 0.7432, 0.5858, 0.8216], ["O", 0.6513, 0.1955, 0.9943], ["Hf", 0.6381, 0.5642, 0.3086], ["O", 0.3555, 0.6759, 0.8437], ["O", 0.8484, 0.8991, 0.4803], ["Tb", 0.9751, 0.1949, 0.9498], ["Tb", 0.4532, 0.3202, 0.3012], ["O", 0.2816, 0.9774, 0.544]]}, "run_times": ["r²SCAN and HSE06 on the channel's crystal in our DFT code (4 atoms): 11 s on 16 vCPUs (Intel Xeon).", "melt, quench and vibrations of the glass with PET-MAD, 6 runs (100 atoms): 2,439 to 3,209 s each on 4 vCPUs (AMD EPYC).", "r²SCAN relaxation of the glass in our DFT code, 6 runs (100 atoms): 208 to 530 s each on 16 vCPUs (AMD EPYC, Intel Xeon).", "levels of the glass in our DFT code, once with HSE06 and twice with dielectric-dependent PBE0, 6 runs (100 atoms): 342 to 630 s each on 16 vCPUs (AMD EPYC).", "melt and quench of the insulator on the channel with PET-MAD, 10 runs (285 atoms): 802 to 1,976 s each on 16 vCPUs (AMD EPYC, Intel Xeon).", "r²SCAN relaxation of the stack in our DFT code, 10 runs (375 atoms): 409 to 925 s each on 16 vCPUs (AMD EPYC, Intel Xeon)."]}